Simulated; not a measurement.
{"formula": "(NH4)2NaGaF6", "space_group": "Fm-3m", "property": "band gap under pressure", "method": {"name": "r²SCAN, from cells of slightly less and more volume with the shape and atoms relaxed, at 0 K", "program": "dft", "known_error": "In our tests of r²SCAN on nine mostly stiff crystals without moments, the gap's dE/d ln V was on average 1.0 eV from the measured one and its dE/dP 7 meV per GPa, though a soft crystal's error per GPa can be many times that."}, "notes": ["The remaining notes are on the crystal's structure and ground state.", "The gap in r²SCAN is typically 20 to 30% too narrow, by our tests."], "values": {"gap_slope_with_pressure_meV_per_GPa": 111, "gap_slope_with_log_volume_eV": -4.95, "least_direct_gap_slope_with_log_volume_eV": -4.95, "hydrostatic_bulk_modulus_GPa": 44.6}, "structure": {"cell": {"a": 8.467}, "sites": [["Na", "4a", 0, 0, 0], ["Ga", "4b", 0.5, 0.5, 0.5], ["N", "8c", 0.25, 0.25, 0.25], ["H", "32f", 0.3195, 0.3195, 0.3195], ["F", "24e", 0.2762, 0, 0]], "relaxed_in": "r²SCAN", "starting_structure": "a calculated one from the Materials Project"}, "ground_state": {"method": "r²SCAN", "program": "dft", "energy_above_hull_meV_per_atom": 0, "band_gap_eV": 6.97, "magnetic_order": "none"}, "notes_on_the_results": {"notes": ["With 2% less and more volume (steps of 0.02 in ln V), and the shape and atoms relaxed, the pressure changes by +0.94 and −0.84 GPa, which is a bulk modulus of 44.6 GPa.", "The r²SCAN gap changes by +100 meV when squeezed and by −98 meV when stretched, so dE/d ln V is −4.95 eV and dE/dP is 110.9 meV per GPa.", "The gap stays direct, so the least direct gap has nearly the same slope."]}, "run_times": {"this_property": ["r²SCAN relaxation in a fixed cell, 3 runs (18 atoms, 7×7×7 k-mesh): from 5 s (1 step) to 8 s (4 steps) on 16 vCPUs (AMD EPYC), summing to 21 s.", "r²SCAN single point with band energies, 3 runs (18 atoms, 4×4×4 k-mesh, bands at 22 k-points): 10 s each on 4 vCPUs (AMD EPYC), summing to 30 s.", "Together these used 7.6 vCPU-minutes."]}}